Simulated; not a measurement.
{"formula": "FeTaO4", "space_group": "C2/m", "property": "electric field gradients and quadrupole couplings", "method": {"name": "r²SCAN+U (U = 2.5 eV on Fe)", "program": "dft", "known_error": "In our tests on 74 crystals, none a known magnet or with a U, 83 quadrupole couplings lay typically 10% from the measured ones, but small ones can be far off, and in four salts with nearly degenerate d orbitals Fe's Mössbauer splittings were mostly 1.6 to 3 times too large."}, "notes": ["The gradients are for atoms at rest. Vzz is the tensor's principal value of largest size. A coupling is the size of eQVzz/h, for the isotope's tabulated quadrupole moment Q (Stone, IAEA, INDC(NDS)-0833, 2021). A site's number counts its element's sites in the structure's order.", "Spin–orbit coupling is left out, which can move the gradients at and beside Ta. In our tests it moved some heavy elements' by next to nothing, and Bi's in Bi₂Se₃ by over half.", "The gradients are those of the magnetic state, whose order, uneven filling of the orbitals or slight distortion can give a site a gradient or an asymmetry that the structure's symmetry forbids. Where it makes a site's atoms differ, the largest is given. An NQR line leaves out the hyperfine field of that order, which would split it.", "The remaining notes are on the crystal's structure and ground state.", "In our tests on oxides, the gap in r²SCAN with a U missed measured ones by 0.5 eV on average, and was about as often too wide as too narrow.", "r²SCAN+U can choose the wrong magnetic order, or give one to a crystal that really has none."], "caution": "Some of these results are doubtful; see the notes after them.", "values": {"sites": {"Fe": {"Vzz_1e21_V_per_m2": 1.59, "asymmetry": 0.15}, "Ta": {"Vzz_1e21_V_per_m2": -4.26, "asymmetry": 0.9, "isotope": "181Ta", "quadrupole_coupling_size_MHz": 326, "highest_NQR_line_MHz": 63.9}, "O1": {"Vzz_1e21_V_per_m2": 2.75, "asymmetry": 0.16, "Vzz_axis": "towards a neighbouring Fe", "isotope": "17O", "quadrupole_coupling_size_MHz": 1.7, "highest_NQR_line_MHz": 0.507}, "O2": {"Vzz_1e21_V_per_m2": 1.88, "asymmetry": 0.38, "Vzz_axis": "towards a neighbouring Fe", "isotope": "17O", "quadrupole_coupling_size_MHz": 1.16, "highest_NQR_line_MHz": 0.34}, "O3": {"Vzz_1e21_V_per_m2": 2.43, "asymmetry": 0.49, "Vzz_axis": "along b", "isotope": "17O", "quadrupole_coupling_size_MHz": 1.51, "highest_NQR_line_MHz": 0.433}, "O4": {"Vzz_1e21_V_per_m2": -3.98, "asymmetry": 0.53, "Vzz_axis": "at 84° to its shortest bond (to Ta)", "isotope": "17O", "quadrupole_coupling_size_MHz": 2.46, "highest_NQR_line_MHz": 0.705}}}, "structure": {"cell": {"a": 12.554, "b": 3.843, "c": 6.672, "beta": 107.52}, "sites": [["Fe", "4i", 0.197, 0, 0.3061], ["Ta", "4i", 0.1042, 0, 0.7234], ["O", "4i", 0.0545, 0, 0.3687], ["O", "4i", 0.1372, 0, 0.008], ["O", "4i", 0.2563, 0, 0.6485], ["O", "4i", 0.3663, 0, 0.3]], "relaxed_in": "r²SCAN+U (U = 2.5 eV on Fe)", "starting_structure": "a calculated one from the Alexandria database"}, "ground_state": {"method": "r²SCAN+U", "program": "dft", "energy_above_hull_meV_per_atom": 9, "magnetic_order": "antiferromagnetic"}, "notes_on_the_results": {"notes": ["By Löwdin's projections, O1's p orbital along the axis of Vzz holds 1.63 electrons, and the two across it 1.70 each on average; O3's p orbital along the axis of Vzz holds 1.69 electrons, and the two across it 1.74 each on average; O4's p orbital along the axis of Vzz holds 1.74 electrons, and the two across it 1.65 each on average. These counts move charge from anions to cations, so they compare only between sites with like neighbours, and to about 0.03 electron. In our tests an imbalance of under 0.2 electron followed the gradient poorly.", "Where the asymmetry is near 1, Vzz's sign and axis say little.", "The remaining notes are on the crystal's structure and ground state.", "The crystal lies 9 meV per atom above another structure of this formula, one from the Materials Project in space group P2/c."]}, "run_times": {"this_property": ["r²SCAN+U single point with electric field gradients (24 atoms, 144 k-points, spin-polarised): 35 s on 16 vCPUs (AMD EPYC).", "r²SCAN+U single point (24 atoms, 144 k-points, spin-polarised): 56 s on 16 vCPUs (AMD EPYC).", "Together these used 24 vCPU-minutes."]}}